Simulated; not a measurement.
{"formula": "Lu2MgCrO6", "space_group": "P-1", "property": "magnetic ordering temperature, exchange couplings and magnons", "method": {"name": "r²SCAN+U (U = 1 eV on Cr) fit to collinear orders' energies, with a classical Monte Carlo", "program": "The DFT code and UppASD 6.0.2", "known_error": "On oxides and fluorides with a U it was mostly too low, and came within a quarter of the measured ordering temperature for 7 of 9 in our first test but only 1 of 11 in a second, where it gave 0.1 to 2 times the measured one, and it was far too high for a ferromagnetic iodide."}, "notes": ["These values belong to the calculated collinear order, which may well not be the real one, and another order would have others.", "The couplings are from the energies of collinear orders, with the relaxed crystal held. 17 runs were made, in cells of up to 40 atoms. The k-meshes have 48 to 96 points.", "The magnons are from linear spin-wave theory without anisotropy.", "The Curie–Weiss temperature is much rougher than an ordering temperature, and can have the wrong sign where couplings compete.", "A coupling's neighbours are the number of such pairs that an atom of its first site has, on average.", "With the same couplings, quantum spins S would have mean-field and Curie–Weiss temperatures (S + 1)/S times as large as these classical ones.", "With a U the couplings and magnons may still be too strong. Classical spins order too low, which can hide that in the temperature.", "The remaining notes are on the crystal's structure and ground state.", "r²SCAN+U can choose the wrong magnetic order, or give one to a crystal that really has none.", "With a U, an order of the d orbitals can distort a crystal far more than it really does."], "caution": "The crystal's structure or ground state is in some doubt; see the notes after the results.", "structure": {"cell": {"a": 5.295, "b": 5.295, "c": 5.344, "alpha": 91.21, "beta": 119.16, "gamma": 118.74}, "sites": [["Lu", "2i", 0.4981, 0.7163, 0.2482], ["Mg", "1a", 0, 0, 0], ["Cr", "1g", 0, 0.5, 0.5], ["O", "2i", 0.1349, 0.3251, 0.8171], ["O", "2i", 0.1424, 0.3271, 0.3287], ["O", "2i", 0.4672, 0.856, 0.7373]], "relaxed_in": "r²SCAN+U (U = 1 eV on Cr)", "starting_structure": "a calculated one from the Alexandria database"}, "values": {"neel_temperature_K": 14, "mean_field_temperature_K": 21, "curie_weiss_temperature_K": 15, "model_keeps_the_order": true, "magnon_bandwidth_meV": 9.3, "fastest_magnon_speed_km_per_s": 1.3, "slowest_magnon_speed_km_per_s": 0.41, "mean_spins_with_what_they_induce_μB": {"Cr": 2.0}, "chief_couplings": [{"pair": "Cr–Cr", "distance_Å": 5.29, "neighbours": 2, "spins": "parallel", "J_meV": 0.72}, {"pair": "Cr–Cr", "distance_Å": 5.29, "neighbours": 2, "spins": "parallel", "J_meV": 0.19}, {"pair": "Cr–Cr", "distance_Å": 5.34, "neighbours": 2, "spins": "opposed", "J_meV": -0.57}, {"pair": "Cr–Cr", "distance_Å": 5.39, "neighbours": 2, "spins": "parallel", "J_meV": 1.43}, {"pair": "Cr–Cr", "distance_Å": 5.39, "neighbours": 2, "spins": "opposed", "J_meV": 0.07}, {"pair": "Cr–Cr", "distance_Å": 5.39, "neighbours": 2, "spins": "opposed", "J_meV": 0.05}, {"pair": "Cr–Cr", "distance_Å": 7.44, "neighbours": 2, "spins": "opposed", "J_meV": 0.1}]}, "ground_state": {"method": "r²SCAN+U", "program": "dft", "energy_above_hull_meV_per_atom": 89, "magnetic_order": "antiferromagnetic", "kind_of_order_is_decided_in_this_method": false}, "notes_on_the_results": {"notes": ["They are fitted to E = −Σ J e·e over pairs of unit vectors, so a positive J favours parallel spins. There are 7 couplings, out to 7.4 Å, which take in those of longer bonds. The fit misses the energies by 0.01 meV per spin, where those energies span 5.2 meV per spin.", "All of one atom's couplings add up to: Cr +5.36 meV. In such a sum each counts as positive where it favours this order. In the model, parallel spins lie 0.68 meV per spin above this order, with the structure held.", "In the model this order is stable against every small turn, so no spiral, canting or other order lies lower.", "The remaining notes are on the crystal's structure and ground state.", "The crystal's relaxation began in space group C2/m with 10 atoms in the primitive cell, and didn't keep that symmetry.", "The magnetic order is undecided, since the lowest states are too close to rank with confidence.", "The gap depends on the order: in r²SCAN+U and on the same k-points, another state, with a net moment of 2.0 μB per formula unit, has a gap that is 0.34 eV narrower.", "In our tests on oxides of tetravalent or pentavalent Cr, so narrow a gap in r²SCAN with a U was typically a quarter of HSE06's. So it may be several times too narrow, though the only one that we could set against measurement was too wide."]}, "run_times": {"this_property": ["r²SCAN+U single point, 17 runs (spin-polarised): from 15 s (20 atoms, 96 k-points) to 3.5 min (40 atoms, 48 k-points) on 16 vCPUs (Intel Xeon), summing to 17 min.", "UppASD, classical Heisenberg Monte Carlo temperature scan with the model's ground state and spin waves (2 spins and 14 couplings per cell, supercells of some thousands of spins): 17 s on 16 vCPUs (Intel Xeon).", "Together these used 4.6 vCPU-hours."]}}